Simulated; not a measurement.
{"formula": "Ti2V(PO4)3", "space_group": "R-3c", "property": "a calculation that gave no result", "of": {"calculation": "magnetocrystalline anisotropy", "settings": {"functional": "r2SCAN", "self-consistent": false}}, "method": {"name": "magnetocrystalline anisotropy, for the crystal as relaxed in r²SCAN+U (U = 1.4 eV on Ti and 1 eV on V)", "program": "dft"}, "notes": ["The remaining notes are on the crystal's structure and ground state.", "In our tests on oxides, the gap in r²SCAN with a U missed measured ones by 0.5 eV on average, and was about as often too wide as too narrow.", "r²SCAN+U can choose the wrong magnetic order, or give one to a crystal that really has none."], "caution": "The crystal's structure or ground state is in some doubt; see the notes after the results.", "structure": {"cell": {"a": 8.616, "c": 20.692}, "sites": [["Ti", "12c", 0, 0, 0.1436], ["V", "6b", 0, 0, 0], ["P", "18e", 0.2939, 0, 0.25], ["O", "36f", 0.0062, 0.1964, 0.3105], ["O", "36f", 0.0185, 0.1847, 0.9235]], "relaxed_in": "r²SCAN+U (U = 1.4 eV on Ti and 1 eV on V)", "starting_structure": "a calculated one from the Materials Project"}, "ground_state": {"method": "r²SCAN+U", "program": "dft", "energy_above_hull_meV_per_atom": 15, "magnetic_order": "ferrimagnetic", "kind_of_order_is_decided_in_this_method": false}, "notes_on_the_results": {"notes": ["The anisotropy is not settled, since the spins' response to spin–orbit coupling comes out unstable. An unstable response may be the method's fault, or the calculated collinear order may be no minimum.", "The remaining notes are on the crystal's structure and ground state.", "The magnetic order is undecided, since the lowest states are too close to rank with confidence."]}, "run_times": {"this_calculation": ["r²SCAN single point with force-theorem magnetic anisotropy, stopped by an error, 3 runs (36 atoms, 50 k-points, spin-polarised): 44 s to 1.7 min each on 16 vCPUs (AMD EPYC), summing to 3.5 min."]}}